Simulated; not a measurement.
{"material": "amorphous Si₆₇Al₂₆P₇ oxide", "family": "silicate glasses and oxynitrides", "design": {"base": "Si", "second": "P", "second_percent": 7, "third": "Al", "third_percent": 26, "fourth": null, "fourth_percent": 0, "nitrogen": 0}, "nominal_atomic_percent": {"Al": 8.95, "O": 65.58, "P": 2.41, "Si": 23.06}, "method": "One cell of this glass, which learned potentials quenched from the melt and DFT then relaxed. One cell's values scatter about the glass's. Springs kept the hot anions from pairing. So fast a quench leaves more disorder than a real glass has, and the composition may really crystallise or unmix. VASP then calculated the cells in r²SCAN+rVV10 at one k-point, without spin. A cell counts as relaxed if no force is over 0.15 eV/Å. A learned potential proposes how the ions follow a strain or a field, and directions in which it slides are pinned. That can leave one cell's modulus a fifth too high. The moduli are Voigt's averages, an upper bound. Neighbours are counted within 1.32 times the cation's usual distance to its three nearest anions, and their means are over the cations. The mean bond length averages each kind of bond's median. The formation energy is from the elements' crystals and molecules, whose runs had their own cutoff and k-meshes, with no correction. The electrons' responses are plain r²SCAN's. The spectrum is of independent electrons on a finer mesh, with the empty bands raised by HSE06's shift. Tauc's line is fitted where α is 30,000 to 200,000 per cm, and no gap is given where it ends well below the cells' lowest transitions. The index is at 633 nm, from ε∞ in a finite field, with that spectrum's dispersion.", "check_against_measurements": {"summary": "Against measurements on dense films and bulk glasses of oxides and oxynitrides, this method's mean error, and its root-mean-square error in a change, were: density 1% low and 5% (45 cases); Young's modulus 18% low and 21% (29 cases); index 1% high and 3% (34 cases); dielectric constant κ 3% low and 37% (76 cases); Tauc gap 13% low and 23% (31 cases, and 1 with no value). Over amorphous materials of all sorts, they were 1% high and 2% for 50 bond lengths, and 1% high and 13% for 53 coordination numbers. No formation energy or thermal conductivity was compared.", "properties": {"density": {"bar": "met", "least_change_taken_as_resolved": "12%"}, "Young's modulus": {"bar": "missed, with an error in a change of 21% (23% among films), against a bar of 11% and 64% for predicting no change", "least_change_taken_as_resolved": "26%"}, "refractive index": {"bar": "missed, with an error in a change of 4.1% among films, against a bar of 3.5% and 19% for predicting no change", "least_change_taken_as_resolved": "7%"}, "dielectric constant κ": {"bar": "missed, with an error in a change of 37% (45% among films), against a bar of 15% and 90% for predicting no change", "least_change_taken_as_resolved": "57%"}, "Tauc gap": {"bar": "missed, with an error in a change of 23%, against a bar of 9% and 39% for predicting no change", "least_change_taken_as_resolved": "26%"}, "mean bond length": {"bar": "missed, with an error in a change of 2.7% among films, against a bar of 2% and 22% for predicting no change", "least_change_taken_as_resolved": "4%"}, "mean coordination number": {"bar": "missed, with an error in a change of 13% (15% among films), against a bar of 10% and 69% for predicting no change", "least_change_taken_as_resolved": "17%"}}}, "atoms_in_the_cell": {"Al": 10, "O": 68, "P": 2, "Si": 24}, "density_g_per_cm3": 2.229, "youngs_modulus_gpa": 74.975, "mean_coordination": 3.972, "mean_bond_length_angstrom": 1.644, "formation_energy_ev_per_atom": -2.97, "bulk_modulus_gpa": 45.54, "shear_modulus_gpa": 30.587, "failures": [], "structure_from_the_learned_potential": {"cubic_cell_side_angstrom": 11.605, "positions_angstrom": {"Al": [[10.166, 4.1, 9.962], [3.552, 8.155, 0.655], [9.706, 4.246, 1.343], [2.486, 0.515, 9.428], [2.051, 6.279, 5.11], [1.462, 1.58, 2.259], [0.901, 9.263, 2.231], [9.976, 8.442, 1.391], [2.031, 3.165, 6.872], [7.324, 3.505, 6.553]], "O": [[1.958, 8.658, 8.503], [10.085, 2.685, 0.747], [0.203, 3.817, 10.275], [7.687, 0.266, 2.469], [10.4, 0.686, 7.943], [11.145, 9.769, 1.038], [4.803, 7.204, 1.321], [8.971, 9.063, 2.611], [3.918, 11.291, 9.697], [9.433, 2.376, 9.844], [7.13, 10.659, 6.883], [8.752, 11.571, 4.877], [4.864, 1.027, 4.559], [4.482, 3.636, 4.547], [9.295, 4.949, 11.349], [1.31, 0.075, 8.33], [11.479, 7.654, 2.203], [2.208, 4.026, 8.626], [9.258, 7.521, 0.15], [2.665, 11.237, 4.649], [7.079, 6.077, 0.657], [3.142, 1.231, 2.518], [6.672, 2.569, 2.568], [1.206, 3.206, 1.669], [3.493, 6.038, 4.226], [7.477, 3.79, 4.745], [6.409, 10.331, 9.582], [10.204, 0.13, 2.528], [11.072, 8.612, 7.624], [8.753, 9.534, 8.59], [2.84, 7.582, 10.8], [4.501, 8.726, 9.204], [2.086, 4.946, 6.415], [7.314, 5.014, 7.406], [0.559, 10.095, 3.666], [5.728, 5.264, 2.876], [0.76, 6.369, 8.242], [7.715, 1.758, 0.212], [6.966, 7.425, 2.93], [10.749, 5.32, 2.183], [0.726, 1.201, 3.794], [0.721, 6.054, 3.954], [8.022, 0.509, 8.904], [2.562, 4.358, 11.286], [5.909, 2.539, 6.511], [8.388, 4.331, 2.471], [9.93, 0.232, 11.496], [0.311, 11.402, 5.958], [8.972, 2.209, 3.572], [7.071, 9.634, 4.376], [9.155, 9.272, 5.994], [8.856, 7.147, 7.442], [0.778, 0.441, 1.07], [4.46, 10.622, 2.794], [1.488, 5.856, 1.545], [2.414, 8.848, 1.688], [3.517, 4.335, 2.175], [4.625, 9.773, 0.076], [7.81, 6.387, 9.722], [3.34, 2.217, 6.425], [3.371, 6.436, 8.424], [0.593, 2.292, 7.016], [8.621, 2.556, 7.239], [1.541, 7.604, 6.1], [9.685, 4.952, 8.598], [5.62, 0.475, 0.967], [6.587, 9.636, 1.694], [2.239, 1.989, 10.203]], "P": [[0.329, 6.18, 2.505], [7.83, 3.271, 3.393]], "Si": [[2.113, 5.546, 7.978], [9.47, 8.619, 7.437], [9.111, 1.548, 8.331], [7.406, 8.962, 2.933], [3.759, 0.26, 3.632], [3.148, 7.844, 9.266], [7.558, 10.628, 8.473], [0.28, 0.725, 7.275], [1.037, 11.392, 4.505], [7.988, 10.282, 5.536], [6.108, 6.506, 1.912], [8.381, 5.834, 8.261], [8.965, 0.568, 3.413], [2.221, 4.357, 1.271], [4.883, 10.069, 9.999], [6.887, 1.29, 1.521], [4.298, 4.84, 3.507], [8.302, 6.331, 11.249], [0.888, 7.891, 7.544], [4.681, 2.343, 5.523], [10.935, 11.414, 1.121], [9.276, 1.702, 11.389], [1.75, 3.494, 10.185], [5.297, 10.544, 1.438]]}}, "structure_relaxed_by_dft": {"cubic_cell_side_angstrom": 11.597, "positions_angstrom": {"Al": [[10.155, 4.103, 9.96], [3.55, 8.14, 0.663], [9.706, 4.241, 1.348], [2.477, 0.508, 9.425], [2.055, 6.271, 5.108], [1.459, 1.584, 2.246], [0.895, 9.252, 2.231], [9.977, 8.442, 1.387], [2.018, 3.163, 6.873], [7.316, 3.504, 6.539]], "O": [[1.958, 8.644, 8.519], [10.083, 2.678, 0.755], [0.198, 3.813, 10.276], [7.682, 0.271, 2.466], [10.379, 0.68, 7.941], [11.145, 9.768, 1.043], [4.798, 7.202, 1.345], [8.976, 9.074, 2.608], [3.9, 11.267, 9.697], [9.429, 2.38, 9.838], [7.13, 10.664, 6.878], [8.755, 11.567, 4.871], [4.866, 1.014, 4.56], [4.484, 3.616, 4.53], [9.291, 4.944, 11.346], [1.3, 0.076, 8.328], [11.475, 7.646, 2.2], [2.189, 4.016, 8.615], [9.251, 7.516, 0.154], [2.656, 11.229, 4.648], [7.067, 6.069, 0.653], [3.136, 1.226, 2.519], [6.665, 2.573, 2.571], [1.208, 3.215, 1.669], [3.497, 6.027, 4.224], [7.464, 3.781, 4.74], [6.403, 10.323, 9.581], [10.203, 0.149, 2.513], [11.067, 8.616, 7.63], [8.746, 9.536, 8.585], [2.852, 7.548, 10.802], [4.507, 8.707, 9.2], [2.076, 4.937, 6.406], [7.306, 5.012, 7.394], [0.552, 10.089, 3.66], [5.74, 5.255, 2.881], [0.757, 6.363, 8.25], [7.709, 1.763, 0.213], [6.977, 7.423, 2.925], [10.754, 5.312, 2.182], [0.725, 1.205, 3.783], [0.739, 6.052, 3.94], [8.008, 0.517, 8.909], [2.565, 4.362, 11.27], [5.902, 2.533, 6.511], [8.385, 4.332, 2.471], [9.92, 0.226, 11.473], [0.296, 11.394, 5.951], [8.964, 2.216, 3.565], [7.066, 9.64, 4.366], [9.146, 9.265, 5.987], [8.859, 7.145, 7.441], [0.78, 0.46, 1.048], [4.459, 10.606, 2.796], [1.49, 5.861, 1.535], [2.407, 8.859, 1.672], [3.526, 4.337, 2.166], [4.621, 9.751, 0.079], [7.804, 6.376, 9.714], [3.324, 2.218, 6.407], [3.371, 6.42, 8.415], [0.578, 2.29, 7.012], [8.61, 2.558, 7.232], [1.545, 7.587, 6.11], [9.681, 4.947, 8.589], [5.61, 0.472, 0.963], [6.592, 9.634, 1.681], [2.233, 1.982, 10.199]], "P": [[0.335, 6.177, 2.5], [7.824, 3.274, 3.389]], "Si": [[2.107, 5.538, 7.968], [9.466, 8.621, 7.433], [9.097, 1.554, 8.33], [7.41, 8.965, 2.925], [3.758, 0.252, 3.632], [3.154, 7.824, 9.268], [7.548, 10.628, 8.47], [0.266, 0.721, 7.271], [1.028, 11.387, 4.501], [7.984, 10.284, 5.529], [6.111, 6.501, 1.915], [8.376, 5.831, 8.25], [8.965, 0.574, 3.406], [2.227, 4.362, 1.264], [4.878, 10.053, 9.999], [6.874, 1.293, 1.521], [4.305, 4.831, 3.503], [8.297, 6.323, 11.242], [0.887, 7.888, 7.551], [4.675, 2.332, 5.519], [10.931, 11.414, 1.108], [9.27, 1.702, 11.381], [1.746, 3.489, 10.179], [5.292, 10.532, 1.435]]}}, "run_times": ["melt and quench on the learned potential PET-MAD-S 1.6 (with VASP's single points, to correct its pressure), 6 runs (96 to 104 atoms): 3,617 to 6,922 s each on 4 vCPUs (AMD EPYC, Intel Xeon).", "r²SCAN+rVV10 relaxation in VASP, 6 runs (96 to 104 atoms): 229 to 660 s each on 16 vCPUs (AMD EPYC, Intel Xeon).", "r²SCAN response to a field in VASP, 4 runs (96 to 104 atoms): 761 to 1,685 s each on 16 vCPUs (AMD EPYC, Intel Xeon).", "r²SCAN response to a field in VASP (again, by damped steps, as the Born charges had missed their sum rule), 3 runs (96 to 104 atoms): 2,138 to 2,896 s each on 16 vCPUs (AMD EPYC).", "r²SCAN+rVV10 force constants in VASP, 4 runs (96 to 104 atoms): 626 to 1,031 s each on 16 vCPUs (AMD EPYC).", "r²SCAN+rVV10 elastic constants in VASP, 6 runs (96 to 104 atoms): 769 to 1,516 s each on 16 vCPUs (AMD EPYC, Intel Xeon).", "HSE06 levels in VASP, 4 runs (96 to 104 atoms): 146 to 167 s each on 16 vCPUs (AMD EPYC).", "r²SCAN optical spectrum in VASP, 4 runs (96 to 104 atoms): 563 to 751 s each on 16 vCPUs (AMD EPYC)."]}